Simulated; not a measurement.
{"formula": "Ba17Sr12", "space_group": "R3m", "property": "magnetic ground state among collinear orders", "method": {"name": "r²SCAN", "program": "dft", "known_error": "On metals with no moment on V to Ni or in an f shell in our tests, it told rightly whether a magnet has a net moment or is an antiferromagnet in 4 of 7, gave moments to 7 of 18 that have no magnetic order, and made weak magnets' moments several times too large. Its competing phases and elements may have used any of our builds. Put on one zero, their energies agreed within 0.13 meV per atom in nine of ten, but about one magnetic run in fifty ended in another state."}, "notes": ["The moments are spins alone, and a site's is that within a sphere whose radius is about 0.4 of its atom's shortest bond.", "A label such as Ba1 counts that element's sites, in the structure's order.", "The polarisation is averaged over about 0.1 eV."], "caution": "Some of these results are doubtful; see the notes after them.", "structure": {"cell": {"a": 22.142, "c": 13.279}, "sites": [["Ba", "3a", 0, 0, 0], ["Ba", "3a", 0, 0, 0.3422], ["Ba", "9b", 0.0992, 0.9008, 0.4898], ["Ba", "9b", 0.1211, 0.8789, 0.875], ["Ba", "9b", 0.1975, 0.8025, 0.1142], ["Ba", "18c", 0.0479, 0.361, 0.3625], ["Sr", "9b", 0.2042, 0.7958, 0.6045], ["Sr", "9b", 0.2708, 0.7292, 0.3698], ["Sr", "18c", 0.0016, 0.187, 0.1796]], "relaxed_in": "r²SCAN", "starting_structure": "a calculated one from the Alexandria database"}, "values": {"magnetic_order": "ferromagnetic", "kind_of_order_is_decided_in_this_method": true, "net_moment_μB_per_formula_unit": 1.88, "magnetisation_T": 0.012, "site_moments_μB": {"Ba1": -0.04, "Ba4": 0.09, "Ba2": 0.2, "Ba6": -0.03, "Ba3": 0.04, "Sr2": 0.05}, "spin_polarisation_at_fermi_level_percent": 6, "list_of_orders_from_another_structure_or_filling": [{"order": "parallel spins (0.1 μB on Ba)", "energy_meV_per_magnetic_atom": -224}, {"order": "parallel spins (0.3 μB on Ba)", "energy_meV_per_magnetic_atom": 0}, {"order": "the ground state's order", "energy_meV_per_magnetic_atom": 185}, {"order": "parallel spins (0.3 μB on Ba) with another filling of the orbitals", "energy_meV_per_magnetic_atom": 256}]}, "ground_state": {"method": "r²SCAN", "program": "dft", "energy_above_hull_meV_per_atom": 31}, "notes_on_the_results": {"notes": ["By their coarse meshes of k-points, the list's energies can be several meV off.", "The runs in the list of orders had another structure, spin state or filling of the orbitals than the ground state, so their energies don't measure the coupling of its spins.", "The crystal's relaxation began in space group I-43m with 29 atoms in the primitive cell, and didn't keep that symmetry.", "DFT often gives a metal weak moments that the real one lacks, so this one's may not be real.", "This is the lowest state found from six collinear starts. The list's distances and energies, per magnetic atom, are from rougher runs with fewer k-points, on the structure relaxed from parallel spins. With the two compared states relaxed and with the full k-points, the best other state lies 252 meV per magnetic atom higher. Most of the moment lies outside the spheres of the atoms that count as magnetic, so these energies aren't couplings between those atoms' spins. The list leaves out the state without moments, which lies at +819. The atoms that count as magnetic here are 6% of the Ba."]}}